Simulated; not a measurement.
{"formula": "Y4AsTe3", "space_group": "Cmmm", "property": "electric field gradients and quadrupole couplings", "method": {"name": "r²SCAN+rVV10", "program": "dft", "known_error": "In our tests on 74 crystals, 83 quadrupole couplings of various elements lay typically 10% from the measured ones, and within 25% four times in five, though small ones can be far off."}, "notes": ["The gradients are for atoms at rest. Vzz is the tensor's principal value of largest size. A coupling is the size of eQVzz/h, for the isotope's tabulated quadrupole moment Q (Stone, IAEA, INDC(NDS)-0833, 2021). A site's number counts its element's sites in the structure's order.", "Spin–orbit coupling is left out, which can move the gradients at and beside Te. In our tests it moved some heavy elements' by next to nothing, and Bi's in Bi₂Se₃ by over half."], "caution": "Some of these results are doubtful; see the notes after them.", "structure": {"cell": {"a": 8.666, "b": 12.156, "c": 4.241}, "sites": [["Y", "4g", 0.2782, 0, 0], ["Y", "4j", 0, 0.2674, 0.5], ["As", "2c", 0.5, 0, 0.5], ["Te", "2d", 0, 0, 0.5], ["Te", "4e", 0.25, 0.25, 0]], "relaxed_in": "r²SCAN+rVV10", "starting_structure": "a calculated one from the Alexandria database"}, "values": {"sites": {"Y1": {"Vzz_1e21_V_per_m2": 1.39, "asymmetry": 0.13}, "Y2": {"Vzz_1e21_V_per_m2": -1.53, "asymmetry": 0.31}, "As": {"Vzz_1e21_V_per_m2": 0.8, "asymmetry": 0.39, "Vzz_axis": "along a", "isotope": "75As", "quadrupole_coupling_size_MHz": 5.99, "highest_NQR_line_MHz": 3.07}, "Te1": {"Vzz_1e21_V_per_m2": -2.87, "asymmetry": 0.16}, "Te2": {"Vzz_1e21_V_per_m2": 1.77, "asymmetry": 0.85}}}, "ground_state": {"method": "r²SCAN+rVV10", "program": "dft", "energy_above_hull_meV_per_atom": 18, "magnetic_order": "none"}, "notes_on_the_results": {"notes": ["At As, a coarser mesh of k-points changes the gradient by 5%.", "By Löwdin's projections, As's p orbital along the axis of Vzz holds 1.35 electrons, and the two across it 1.34 each on average. These counts move charge from anions to cations, so they compare only between sites with like neighbours, and to about 0.03 electron. In our tests an imbalance of under 0.2 electron followed the gradient poorly.", "At Y1, Y2, Te1 and Te2, a coarser mesh of k-points may change the gradient by up to a quarter, or by 0.04 × 10²¹ V/m² where it is small.", "Where the asymmetry is near 1, Vzz's sign and axis say little.", "The remaining notes are on the crystal's structure and ground state.", "Learned potentials relaxed some other structures of this formula and put them higher, and DFT didn't calculate them, so one may still be lower."]}, "run_times": {"this_property": ["r²SCAN+rVV10 single point with electric field gradients, 2 runs (8 atoms): 14 s (864 k-points) and 28 s (1,920 k-points) on 16 vCPUs (AMD EPYC).", "r²SCAN+rVV10 single point (8 atoms, 384 k-points): 36 s on 4 vCPUs (AMD EPYC).", "Together these used 14 vCPU-minutes."]}}